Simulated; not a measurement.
{"step": "CHNH* → CH* + NH*", "face": "tetragonal MoSi₂(112)", "about": "Part of a network of reactions for the thermal atomic layer deposition of MoSi2 on itself. The slab was cut from the crystal at rev-vdW-DF2's lattice (a = 3.215, c = 7.867 Å), and is 8.3 Å thick, with its lowest 57% of atoms held and Si outermost. In rev-vdW-DF2 it had the lowest surface energy of 19 endings of 9 low-index faces that aren't polar, each in its smallest cell, at chemical potentials midway between those of the film's equilibria with its two neighbouring solids. In rev-vdW-DF2's tests of this slab with Cl, CO and an adatom, a finer k-mesh than the energies' moved an energy of adsorption by up to 0.02 eV (1.8%), a wider cell (where the site was the same) by 0.03 eV (2.3%), and more held layers by 0.09 eV (7.4%), where the percentages are of those energies' mean size. Its outer atoms shift off their symmetric places, in patterns that lie within 0.02 eV a cell of one another. The film is taken to be this form of the crystal, though it may grow in another, or be amorphous.", "method": "Plane-wave PAW DFT in our DFT code. rev-vdW-DF2 made the structures and vibrations, from starts that learned potentials proposed, and r²SCAN+rVV10, optB88-vdW and RPBE are single points on those structures. optB88-vdW is close kin to rev-vdW-DF2, so their agreement shows little, and RPBE has no dispersion, so it binds large fragments too weakly. A star marks what is adsorbed. Each fragment is alone in its cell on a clean face, where a film that grows is crowded and rough. Energies are electronic, with no zero-point energy unless they say so. The slab is Mo24Si60, with its lowest 48 atoms held, in a cell of 1.24 nm² by 22.5 Å, with a dipole correction. Its k-mesh is 2×2 shifted for structures and 3×3 for energies, which are extrapolated from a Gaussian smearing of 0.2 eV. Each energy had a search for lower electronic states. rev-vdW-DF2's also tested for a magnet, and the other methods have spin only where it found one. Wavenumbers are with the slab held still, so by the reduced mass the stretch of a bond to one of its atoms is too low, by up to about half where that atom is much the lighter. Reactants and products are each at their lowest found, and apart, from runs that aren't among those timed here. Atoms count as bonded within 1.22 times the sum of their covalent radii plus 0.1 Å, and hollows of different stacking aren't told apart.", "search": "The learned potential PET-MAD began 18 scans and 40 guesses with the bonds half made, and refined the lowest, which it also tried at 24 other places. Another learned potential climbed from 32 copies of the lowest tops. DFT tried 2 of the lowest paths, and a lower one may exist. Moves between sites and conformers are taken to be faster than the step. One calculator jumped between all these structures, which is the likely cause of any warning on its trajectory's energy.", "known_errors": ["Against 15 barriers of small molecules on Ru, Rh, Ir and NiAl, derived from measurements (three are those of functionals that match molecular beams, one of them RPBE), the mean absolute error was 0.41 eV (46% of the mean size) in rev-vdW-DF2, 0.50 (55%) in r²SCAN+rVV10, 0.35 (39%) in optB88-vdW and 0.16 (18%) in RPBE. On average rev-vdW-DF2 put the 7 from the gas 0.56 eV (77%) too low, the 5 splittings on the surface 0.29 eV (31%) too low and the 3 recombinations 0.28 eV (22%) too high. In rev-vdW-DF2, 29 differences between them of over 0.2 eV (0.87 on average) were 58% off, and 86% had the right sign. So rev-vdW-DF2 missed our pass mark (0.2 eV and 25%, with differences under 50% off and 85% right in sign). RPBE met it. Trends between faces are barely tested. No measured case had a halogen, a precursor or a large ligand, or was on Mo or a silicide.", "A random 162 steps were searched again on PET-MAD alone, about three times as hard and from another seed. In rev-vdW-DF2 its top was over 0.1 eV lower (about 14% of a typical barrier) in 24, and that much higher in 11. Only 10 of the lower ones were converged saddles that lead to the products, and those were at most 0.5 eV lower.", "As a test of the program alone, VASP made r²SCAN+rVV10 single points on the same structures for 1099 steps of smaller fragments without spin. Its barriers differed from our DFT code's by a mean 0.004 eV (0.6% of their mean size), and by at most 0.03."], "outcome": "The top is a saddle that was converged on DFT's forces, with a negative curvature along its mode. DFT relaxations from its two sides gave the structures before and after it. Those could stop at 0.05 eV/Å, so either may be a shelf and no true minimum.", "top_above_the_reactants_eV": {"rev-vdW-DF2": 0.73, "r²SCAN+rVV10": 0.74, "optB88-vdW": 0.73, "RPBE": 0.8, "range": "0.07 eV, 9% of their mean size (0.01 eV without RPBE)"}, "reaction_energy_eV": {"rev-vdW-DF2": -1.28, "r²SCAN+rVV10": -1.4, "optB88-vdW": -1.34, "RPBE": -1.15, "range": "0.25 eV, 19% of their mean size (0.12 eV without RPBE)", "signs": "agree"}, "rates": {"about": "By transition-state theory, at kT/h over the highest in free energy of the top and the two sides, with no tunnelling, diffusion or count of equivalent paths. Where two fragments meet, a constant is per site, and is to be multiplied by both coverages. The adsorbate's atoms vibrate harmonically on a rigid slab, with imaginary modes and those under 50 cm⁻¹ raised to that, which understates the entropy of what is loosely bound.", "°C": [200, 300, 400], "forward": {"rev-vdW-DF2_zero_point_change_to_the_top_eV": -0.06, "rev-vdW-DF2_prefactor_over_the_top_at_300_°C_per_s": "6.2e+12", "log10_rate_constant_per_s": {"rev-vdW-DF2": [5.6, 6.9, 7.8], "r²SCAN+rVV10": [5.6, 6.9, 7.8], "optB88-vdW": [5.6, 6.9, 7.8], "RPBE": [4.9, 6.3, 7.3], "range": [0.7, 0.6, 0.5], "range_without_RPBE": [0.0, 0.0, 0.0]}}, "backward": {"rev-vdW-DF2_zero_point_change_to_the_top_eV": -0.04, "rev-vdW-DF2_prefactor_over_the_top_at_300_°C_per_s": "1.2e+13", "log10_rate_constant_per_s": {"rev-vdW-DF2": [-8.0, -4.2, -1.6], "r²SCAN+rVV10": [-9.3, -5.4, -2.6], "optB88-vdW": [-8.6, -4.7, -2.1], "RPBE": [-7.3, -3.7, -1.2], "range": [2.0, 1.7, 1.4], "range_without_RPBE": [1.3, 1.2, 1.0]}}}, "in_rev-vdW-DF2": {"apart": {"CHNH*": "C to 1 Mo and 1 Si; N to 1 Si", "CH*": "C to 1 Mo and 2 Si", "NH*": "N to 1 Mo and 2 Si"}, "along_the_path": {"before": {"eV_against_the_top_on_the_structures_mesh": -0.38, "parting_C1–N3_Å": 1.43, "bonded": "C to 1 Mo and 1 Si; N to 1 Mo and 1 Si"}, "top": {"eV_against_the_top_on_the_structures_mesh": 0.0, "parting_C1–N3_Å": 1.83, "bonded": "C to 1 Mo and 2 Si; N to 1 Mo and 1 Si"}, "after": {"eV_against_the_top_on_the_structures_mesh": -0.98, "parting_C1–N3_Å": 2.7, "bonded": "C to 1 Mo and 2 Si; N to 1 Mo and 1 Si"}}, "at_the_top": {"bonds_to_the_slab_Å": {"C1–Si(s)": [1.91, 1.98], "C1–Mo(s)": [2.31], "N3–Si(s)": [1.76], "N3–Mo(s)": [2.24]}, "own_bonds_Å": {"C1–H2": 1.1, "C1–N3": 1.83, "N3–H4": 1.02}, "bader_charge_e": -2.11, "bader_charges_e": {"C1": -1.22, "H2": 0.11, "N3": -1.38, "H4": 0.38}, "work_function_eV": {"clean": 4.58, "with_it": 4.24}, "d_band_centre_of_the_bonded_atoms_when_clean_eV": -0.28, "largest_move_of_a_slab_atom_Å": 0.48, "wavenumbers_cm-1": "504i 250 355 455 517 599 633 694 959 1025 3028 3391", "structure_Å": "C1 0.00 0.00 0.71; H2 0.29 -0.21 1.75; N3 -1.72 -0.59 0.92; H4 -2.21 0.07 1.53; Mo(s) -1.32 0.08 -1.18; Si(s) 1.25 -0.89 -0.44; Si(s) 0.16 1.89 0.15; Si(s) -2.52 -1.85 -0.02"}}, "doubts": ["Some of these results are doubtful; see the notes after them."], "notes_on_the_results": {"doubts": ["CH* moves distant atoms of the slab by up to 0.46 Å, so its energy may include a change of the face itself."]}, "run_times": ["a search for a fragment's poses with the learned potential PET-MAD (88 atoms): 226 s on 16 vCPUs (AMD EPYC).", "a search for a step's saddles with the learned potential PET-MAD (88 atoms): 417 s on 16 vCPUs (AMD EPYC).", "rev-vdW-DF2 search for a saddle and its ends in our DFT code, with the learned potential PET-MAD choosing the steps (88 atoms): 547 s on 16 vCPUs (AMD EPYC).", "rev-vdW-DF2 relaxation of a slab in our DFT code (84 atoms): 23 s on 16 vCPUs (AMD EPYC).", "rev-vdW-DF2 single point on a slab in our DFT code, with a search for lower electronic states, 3 runs (84 to 88 atoms): 14 to 275 s each on 16 vCPUs (AMD EPYC).", "r²SCAN+rVV10 single point on a slab in our DFT code, with a search for lower electronic states, 2 runs (84 to 88 atoms): 67 to 143 s each on 16 vCPUs (AMD EPYC).", "optB88-vdW single point on a slab in our DFT code, with a search for lower electronic states, 2 runs (84 to 88 atoms): 36 to 51 s each on 16 vCPUs (AMD EPYC).", "RPBE single point on a slab in our DFT code, with a search for lower electronic states, 2 runs (84 to 88 atoms): 15 to 35 s each on 16 vCPUs (AMD EPYC).", "searches for saddles and their ends with a learned potential, and not DFT (88 atoms): 20 s on one shared H100.", "rev-vdW-DF2 force constants of an adsorbate by finite differences in our DFT code (88 atoms): 387 s on 16 vCPUs (AMD EPYC)."]}